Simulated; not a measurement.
{"material": "amorphous SiO₂/largely crystalline HfO₂ with an oxide layer of 75% Sr and 25% Tc", "family": "dipole layers between amorphous silica and largely crystalline hafnia", "design": {"dopant": "Tc", "codopant": "Sr", "share": 75}, "added_cations_1e14_per_cm2": {"Sr": 5.44, "Tc": 1.81}, "method": "Learned potentials made this structure. NEP89 quenched the two films, and PET-MAD relaxed them, and then, with every mass set to 25 u, melted the middle of the stack at 5000 K, held it at 3200 K for 4.5 ps, cooled it to 1400 K in 9 ps and then to 100 K, and relaxed it. r²SCAN at 500 eV (PAW, Γ point, dipole correction) then relaxed it for up to 12 steps, towards 0.12 eV/Å. Atoms tagged 0 stayed where the potentials put them, and those tagged 2 moved as one body. The undoped stacks' and crystalline oxides' values were calculated beforehand in the DFT code, with the same PAW files. A threshold shift is the vacuum step of a blank, which is the same stack with a layer of HfO₂, less this stack's. In trials with Tc alone, no chain of bonds joined the silica to the hafnia in 8 of 11 cells. The shift of such a cell is that of two separate faces with the oxide between them, and not of a bonded gate stack.", "check_against_measurements": "This method missed its check: for six elements, differences between mean shifts were 0.32 V off, where 0.25 was allowed and predicting no change gives 0.44. That supports a large change's direction, and not its size. The other quantities are unchecked. Measured with Sr alone, in other stacks: the most negative of five caps of unknown dose (Kirsch et al., Applied Physics Letters, 2008), whose shifts were 0.25 to 0.6 V in size (Sivasubramani et al., VLSI Symposium 2007). No measured shift was compared for Tc.", "limits": "There is no silicon channel, gate metal or fixed charge, and the layer was put at the interface by hand. The potentials have no explicit long-range electrostatics. PET-MAD's energies favour large dipoles more than r²SCAN's do, so it probably exaggerates differences between layers. The slab's free faces can set its gap. The melt's height is fixed by an assumed volume for each oxide, which the added thickness mostly repeats.", "note": "This is one small glass. Its step scatters from glass to glass by 0.6 to 1.2 V, depending on the layer, so only the mean of many is a prediction. A state's shares are as the DFT code divides it among the atoms, and another division would give other shares.", "zero_of_the_shifts": "The blank only adds HfO₂ to HfO₂, which should shift nothing, yet its vacuum step lies 0.26 ± 0.05 V from that of the stack with no layer, for an unknown cause. So the zero of these shifts is unsure by about that much, and those from the blank were mostly more negative than the measured ones.", "threshold_shift_of_all_cells_V": {"mean": -0.883, "standard_error": 0.09, "cells": 110, "mean_from_the_stack_with_no_layer": -0.602}, "r2SCAN": {"vacuum_step_hafnia_less_silica_eV": -1.335, "slab_gap_eV": 1.04, "highest_filled_state_shares": {"O": 0.93, "Si": 0.03, "Hf": 0.02, "Sr": 0.02, "Tc": 0.0}, "lowest_empty_state_shares": {"O": 0.49, "Si": 0.02, "Hf": 0.0, "Sr": 0.0, "Tc": 0.5}, "threshold_shift_V": -0.523, "largest_force_left_eV_per_angstrom": 0.457, "dopants": {"Sr": {"effective_coordination_number": 5.04, "oxygen_bond_angstrom": 2.502, "share_of_its_oxygens_on_Si": 0.54, "share_of_its_oxygens_on_Hf": 0.46}, "Tc": {"effective_coordination_number": 4.06, "oxygen_bond_angstrom": 1.738, "share_of_its_oxygens_on_Si": 0.33, "share_of_its_oxygens_on_Hf": 0.22}}, "Si_O_Si_bridges": 42, "oxygens_on_one_Si": 12, "O_O_bonds": 0}, "structure_from_the_learned_potentials": {"cell_angstrom": [10.5, 10.5, 30.0], "elements": "O O Si O Si O O O O O Si Si O O O O O O O Si O O Si O O O O O Si O O O O Si O Si O Si O O Si O O O Si O O O Si O Si Si Si Si Si O O O O O O O O O Si Si Si Si O Si O Si Hf O O O Hf Hf O O O O O O Hf Hf O O O O O O O O O O O O O O O Hf Hf O O Hf Hf O O Hf Hf O O O Hf O O Hf Hf Hf O Hf O O O O O Hf O O Hf Hf O Hf O O O O Hf Hf O O Hf Hf O Sr O O O O Sr O Sr O O O O Sr O Tc Sr O Sr O Tc", "tags": "000100110111100000111011001101010000010101100100101111111100111110000000112212212121222121111221222222112111122221221122112121122211211112121112111111111111111111111", "positions_angstrom": [[3.497, 2.172, 6.284], [4.709, 10.22, 8.611], [0.591, 2.062, 8.645], [7.499, 2.614, 9.329], [2.102, 1.363, 6.294], [1.678, 7.81, 5.186], [0.86, 2.201, 10.236], [2.926, 3.451, 11.485], [9.574, 1.588, 8.302], [8.57, 0.536, 10.627], [6.829, 4.0, 9.783], [8.737, 6.071, 11.162], [5.559, 3.746, 10.749], [1.025, 2.388, 5.628], [9.637, 4.157, 6.377], [4.038, 8.484, 5.838], [7.383, 0.137, 8.253], [5.687, 0.768, 6.444], [4.68, 8.334, 10.734], [4.503, 3.629, 11.966], [10.207, 6.029, 10.346], [10.448, 8.305, 8.919], [4.558, 1.007, 9.561], [7.892, 4.771, 10.773], [1.365, 6.654, 7.566], [8.922, 6.267, 7.997], [8.207, 7.336, 10.239], [2.289, 7.77, 9.837], [2.509, 8.99, 5.944], [8.316, 9.0, 12.448], [2.26, 10.498, 5.418], [3.146, 1.1, 10.283], [4.19, 7.248, 8.214], [8.236, 1.189, 9.121], [9.948, 6.637, 5.651], [6.011, 10.142, 7.585], [7.526, 5.428, 5.957], [3.883, 7.237, 9.809], [5.747, 3.474, 6.358], [4.664, 10.018, 12.772], [4.978, 2.168, 6.898], [9.101, 6.485, 12.674], [8.234, 0.913, 17.343], [4.911, 2.234, 8.541], [9.001, 5.64, 6.505], [7.041, 0.748, 12.86], [5.216, 6.1, 6.318], [1.629, 1.094, 7.842], [9.449, 4.882, 17.442], [0.963, 3.523, 8.005], [4.22, 8.516, 12.294], [9.47, 7.083, 9.239], [5.533, 0.823, 12.312], [2.146, 1.977, 11.241], [8.455, 0.152, 12.25], [3.837, 5.835, 10.497], [4.517, 4.882, 13.016], [1.83, 1.309, 12.609], [6.573, 4.87, 8.411], [2.074, 9.091, 7.496], [9.602, 0.641, 13.239], [5.684, 0.86, 10.699], [6.534, 2.322, 19.143], [4.861, 2.236, 12.772], [8.63, 7.842, 13.551], [6.244, 4.941, 6.804], [4.938, 7.596, 6.846], [1.471, 7.997, 8.492], [6.199, 8.6, 7.118], [1.042, 6.544, 5.967], [1.518, 5.007, 5.684], [0.704, 3.779, 6.403], [9.844, 8.81, 20.716], [2.923, 10.367, 19.077], [6.309, 6.487, 22.999], [9.809, 3.964, 22.809], [6.312, 3.671, 20.682], [8.059, 5.371, 23.291], [8.054, 9.25, 24.745], [9.971, 1.98, 19.656], [6.309, 3.962, 22.807], [2.977, 5.053, 19.094], [2.808, 6.486, 23.001], [2.681, 8.175, 12.543], [4.558, 5.372, 23.291], [1.057, 0.124, 23.277], [8.062, 6.812, 24.811], [4.546, 2.591, 20.696], [9.808, 1.243, 22.991], [2.963, 8.693, 15.283], [8.106, 10.293, 21.075], [9.888, 9.9, 19.007], [4.578, 5.142, 21.149], [4.556, 9.251, 24.749], [4.558, 6.811, 24.814], [1.113, 7.76, 20.96], [6.306, 9.214, 22.796], [4.556, 3.998, 24.76], [9.808, 6.489, 22.989], [4.556, 1.556, 24.806], [9.809, 9.217, 22.794], [6.309, 7.961, 24.382], [4.594, 6.463, 19.474], [4.549, 10.36, 21.156], [2.808, 9.212, 22.795], [7.893, 6.325, 19.432], [9.566, 3.607, 20.727], [2.111, 2.443, 19.549], [8.012, 5.115, 21.155], [1.057, 5.372, 23.29], [9.809, 7.959, 24.376], [1.059, 3.998, 24.762], [1.058, 1.555, 24.808], [0.978, 1.322, 17.099], [2.808, 7.96, 24.382], [2.807, 1.238, 22.99], [6.241, 10.321, 19.144], [4.646, 1.145, 19.208], [9.808, 2.705, 24.389], [6.308, 2.704, 24.387], [8.463, 6.205, 17.353], [1.023, 0.792, 18.98], [8.057, 3.997, 24.764], [2.308, 5.975, 15.134], [2.806, 3.962, 22.806], [8.015, 7.801, 20.884], [9.831, 7.178, 19.291], [4.556, 0.122, 23.275], [1.053, 6.81, 24.811], [6.308, 1.239, 22.993], [8.1, 0.992, 19.292], [2.907, 3.818, 20.688], [8.058, 1.555, 24.81], [2.843, 9.068, 20.69], [1.083, 10.329, 21.086], [5.554, 5.408, 15.466], [0.537, 5.132, 17.74], [1.057, 9.25, 24.748], [1.221, 6.384, 19.381], [8.058, 0.125, 23.276], [4.391, 2.191, 17.575], [9.051, 3.813, 16.335], [6.311, 9.004, 20.668], [2.808, 2.704, 24.385], [0.98, 4.879, 20.928], [9.587, 1.654, 15.55], [7.291, 7.227, 14.31], [9.731, 8.319, 14.606], [8.925, 4.412, 18.968], [7.97, 2.536, 21.104], [1.2, 9.823, 13.519], [6.295, 7.563, 19.05], [2.34, 3.379, 17.211], [7.049, 4.832, 13.273], [6.18, 5.013, 19.108], [5.058, 7.392, 13.195], [1.276, 7.625, 17.186], [1.946, 5.888, 11.818], [4.022, 6.815, 17.126], [2.66, 7.285, 16.181], [6.536, 3.404, 17.061], [4.612, 7.834, 20.956], [9.261, 8.496, 16.996], [2.855, 7.57, 19.247], [5.94, 5.926, 13.892]]}, "structure_after_r2SCAN": {"cell_angstrom": [10.5, 10.5, 30.0], "elements": "O O Si O Si O O O O O Si Si O O O O O O O Si O O Si O O O O O Si O O O O Si O Si O Si O O Si O O O Si O O O Si O Si Si Si Si Si O O O O O O O O O Si Si Si Si O Si O Si Hf O O O Hf Hf O O O O O O Hf Hf O O O O O O O O O O O O O O O Hf Hf O O Hf Hf O O Hf Hf O O O Hf O O Hf Hf Hf O Hf O O O O O Hf O O Hf Hf O Hf O O O O Hf Hf O O Hf Hf O Sr O O O O Sr O Sr O O O O Sr O Tc Sr O Sr O Tc", "tags": "000100110111100000111011001101010000010101100100101111111100111110000000112212212121222121111221222222112111122221221122112121122211211112121112111111111111111111111", "positions_angstrom": [[3.497, 2.172, 6.284], [4.709, 10.22, 8.611], [0.591, 2.062, 8.645], [7.492, 2.605, 9.354], [2.102, 1.363, 6.294], [1.678, 7.81, 5.186], [0.843, 2.156, 10.24], [2.899, 3.44, 11.409], [9.574, 1.588, 8.302], [8.536, 0.482, 10.557], [6.812, 3.996, 9.778], [8.674, 6.084, 11.131], [5.534, 3.775, 10.739], [1.025, 2.388, 5.628], [9.637, 4.157, 6.377], [4.038, 8.484, 5.838], [7.383, 0.137, 8.253], [5.687, 0.768, 6.444], [4.602, 8.444, 10.75], [4.443, 3.675, 11.919], [10.168, 6.05, 10.366], [10.448, 8.305, 8.919], [4.549, 1.007, 9.558], [7.874, 4.761, 10.762], [1.365, 6.654, 7.566], [8.922, 6.267, 7.997], [8.168, 7.342, 10.188], [2.282, 7.754, 9.834], [2.509, 8.99, 5.944], [8.004, 9.002, 12.326], [2.26, 10.498, 5.418], [3.146, 1.076, 10.299], [4.19, 7.248, 8.214], [8.236, 1.189, 9.121], [9.948, 6.637, 5.651], [6.011, 10.142, 7.585], [7.526, 5.428, 5.957], [3.892, 7.286, 9.817], [5.747, 3.474, 6.358], [4.694, 10.106, 12.818], [4.978, 2.168, 6.898], [8.933, 6.536, 12.646], [6.994, 0.408, 16.919], [4.911, 2.234, 8.541], [9.001, 5.64, 6.505], [7.068, 0.854, 12.86], [5.216, 6.1, 6.318], [1.629, 1.094, 7.842], [8.343, 4.191, 16.957], [0.963, 3.523, 8.005], [4.101, 8.665, 12.293], [9.462, 7.092, 9.23], [5.538, 0.905, 12.313], [2.13, 1.954, 11.248], [8.388, 0.1, 12.128], [3.901, 5.904, 10.543], [4.33, 4.91, 12.992], [1.874, 1.328, 12.648], [6.573, 4.87, 8.411], [2.074, 9.091, 7.496], [9.613, 0.502, 13.027], [5.676, 0.906, 10.708], [5.335, 1.606, 18.695], [4.872, 2.319, 12.796], [8.418, 7.9, 13.443], [6.244, 4.941, 6.804], [4.938, 7.596, 6.846], [1.471, 7.997, 8.492], [6.199, 8.6, 7.118], [1.042, 6.544, 5.967], [1.518, 5.007, 5.684], [0.704, 3.779, 6.403], [8.714, 8.1, 20.229], [1.774, 9.632, 18.602], [5.157, 5.751, 22.509], [8.657, 3.228, 22.319], [5.157, 2.966, 20.191], [6.907, 4.636, 22.801], [6.903, 8.515, 24.254], [8.864, 1.307, 19.173], [5.157, 3.227, 22.317], [1.831, 4.316, 18.64], [1.657, 5.751, 22.51], [2.556, 8.411, 12.556], [3.406, 4.637, 22.801], [-0.095, -0.612, 22.786], [6.91, 6.076, 24.321], [3.392, 1.868, 20.227], [8.656, 0.508, 22.501], [2.31, 8.244, 15.466], [6.96, 9.57, 20.61], [8.717, 9.239, 18.535], [3.439, 4.41, 20.661], [3.404, 8.516, 24.258], [3.407, 6.076, 24.324], [0.006, 7.035, 20.47], [5.154, 8.479, 22.305], [3.405, 3.262, 24.27], [8.657, 5.754, 22.499], [3.405, 0.82, 24.315], [8.657, 8.482, 22.303], [5.158, 7.226, 23.891], [3.466, 5.716, 18.99], [3.406, 9.63, 20.66], [1.657, 8.477, 22.304], [6.756, 5.624, 18.92], [8.43, 2.929, 20.233], [1.0, 1.713, 19.068], [6.869, 4.398, 20.653], [-0.094, 4.636, 22.8], [8.657, 7.224, 23.886], [-0.093, 3.262, 24.272], [-0.094, 0.82, 24.317], [-0.027, 0.576, 16.62], [1.657, 7.225, 23.892], [1.656, 0.503, 22.499], [5.117, 9.605, 18.669], [3.506, 0.411, 18.744], [8.657, 1.97, 23.899], [5.156, 1.969, 23.897], [7.424, 5.554, 16.886], [-0.101, 0.085, 18.527], [6.905, 3.262, 24.273], [1.426, 5.859, 14.336], [1.655, 3.227, 22.316], [6.882, 7.084, 20.371], [8.732, 6.495, 18.814], [3.405, -0.613, 22.785], [-0.098, 6.075, 24.321], [5.156, 0.503, 22.503], [6.955, 0.326, 18.88], [1.77, 3.085, 20.223], [6.906, 0.82, 24.319], [1.717, 8.325, 20.195], [-0.069, 9.603, 20.585], [5.318, 5.522, 15.404], [-0.567, 4.41, 17.256], [-0.095, 8.515, 24.257], [0.101, 5.658, 18.909], [6.906, -0.61, 22.786], [3.254, 1.383, 17.061], [7.944, 3.136, 15.851], [5.17, 8.274, 20.174], [1.656, 1.969, 23.895], [-0.173, 4.151, 20.442], [8.516, 0.942, 15.204], [7.109, 7.31, 14.275], [9.434, 8.451, 14.532], [7.795, 3.721, 18.468], [6.837, 1.822, 20.577], [1.102, 9.958, 13.818], [5.143, 6.847, 18.551], [1.262, 2.66, 16.761], [6.855, 4.954, 13.212], [5.051, 4.297, 18.612], [4.813, 7.471, 13.235], [0.226, 6.831, 16.664], [1.908, 5.983, 11.79], [2.913, 5.747, 16.646], [1.717, 6.693, 15.809], [5.484, 2.443, 16.522], [3.467, 7.098, 20.462], [8.252, 7.836, 16.581], [1.742, 6.861, 18.701], [5.711, 5.996, 13.848]]}, "run_times": ["melt and quench of 2 cells with the learned potential PET-MAD, 64 runs (165 atoms): 2,570 to 5,866 s each on 4 vCPUs (AMD EPYC, Intel Xeon).", "r²SCAN relaxation, 127 runs (165 atoms): 171 to 1,228 s each on 16 vCPUs (AMD EPYC, Intel Xeon).", "HSE06 single point, 4 runs (165 atoms): 699 to 2,235 s each on 16 vCPUs (AMD EPYC, Intel Xeon)."]}